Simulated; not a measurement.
{"formula": "ZnIn2Te4", "space_group": "I-4", "property": "electronic permittivity and Born charges", "method": {"name": "HSE06 perturbation theory, with the ions held, on the structure from r²SCAN+rVV10", "program": "dft", "known_error": "In our tests of HSE06 on 19 crystals without moments, the electronic permittivity was typically 2% from the measured one, and at worst 35% too low."}, "notes": ["Those differ slightly, which adds to the error of any difference between the runs, and can by itself fail a check.", "The indices and the reflectance, at normal incidence, hold well below the gap and above the vibrations, and the polarisability is by Clausius and Mossotti's relation. A single permittivity is a mean over directions, and the single index and the reflectance follow from the mean electronic permittivity. The principal indices are listed lowest first, and the birefringence is their spread.", "Tensors have x along a and y in the plane of a and b, and a Born tensor is that of the atom at its site's listed position, with a row for each direction of the field. An element's sites are numbered in the structure's order.", "The structure's stability wasn't tested in HSE06.", "The values leave out spin–orbit coupling.", "The remaining notes are on the crystal's structure and ground state.", "The gap in r²SCAN+rVV10 is typically 20 to 30% too narrow, by our tests.", "With spin–orbit coupling a gap in r²SCAN+rVV10 is usually too narrow, so it needn't be nearer the real one than the gap without."], "caution": "Some of these results are doubtful; see the notes after them.", "structure": {"cell": {"a": 6.157, "c": 12.335}, "sites": [["Zn", "2a", 0, 0, 0], ["In", "2b", 0, 0, 0.5], ["In", "2c", 0, 0.5, 0.25], ["Te", "8g", 0.2134, 0.2648, 0.8676]], "relaxed_in": "r²SCAN+rVV10", "starting_structure": "a calculated one from the Materials Project"}, "values": {"electronic_permittivity": 8.27, "refractive_index": 2.88, "principal_refractive_indices": [2.86, 2.884, 2.884], "birefringence": 0.024, "reflectance_below_the_gap": 0.234, "electronic_polarisability_Å3_per_formula_unit": 39.5, "electronic_permittivity_tensor": [[8.32, 0, 0], [0, 8.32, 0], [0, 0, 8.18]], "born_charges_e": [{"site": "Zn", "mean": 2.09, "tensor": [[2.14, 0.44, 0], [-0.44, 2.14, 0], [0, 0, 1.99]]}, {"site": "In1", "mean": 2.75, "tensor": [[2.8, -0.6, 0], [0.6, 2.8, 0], [0, 0, 2.66]]}, {"site": "In2", "mean": 2.75, "tensor": [[2.58, 0.23, 0], [-0.23, 2.58, 0], [0, 0, 3.08]]}, {"site": "Te", "mean": -1.9, "tensor": [[-1.8, -0.49, 0.45], [-0.45, -1.96, -0.44], [0.36, -0.37, -1.93]]}]}, "ground_state": {"method": "r²SCAN+rVV10", "program": "dft", "energy_above_hull_meV_per_atom": 0, "magnetic_order": "none"}, "notes_on_the_results": {"notes": ["The field's k-mesh was a little too coarse. So HSE06's response is corrected by two thirds of the change that r²SCAN shows from that mesh to a converged one, since HSE06's electronic permittivity changed by about that share in our tests. Uncorrected, the mean electronic permittivity is 8.16.", "Where the gap without exact exchange is narrow or closed, as it is here, HSE06's electronic permittivity can be far off."]}, "run_times": {"this_property": ["HSE06 single point (7 atoms, 32 k-points): 17 s on 16 vCPUs (AMD EPYC).", "HSE06 DFPT permittivity and Born charges with their ground state (7 atoms, 32 k-points): 11 min on 16 vCPUs (AMD EPYC).", "HSE06 DFPT permittivity and Born charges with their ground state (7 atoms, 128 k-points): 21 min on 32 vCPUs (AMD EPYC).", "r²SCAN DFPT permittivity and Born charges with their ground state (7 atoms, 32 k-points): 91 s on 4 vCPUs (AMD EPYC).", "r²SCAN DFPT permittivity and Born charges with their ground state (7 atoms, 128 k-points): 2.4 min on 16 vCPUs (AMD EPYC).", "r²SCAN DFPT permittivity and Born charges with their ground state (7 atoms, 5×5×5 k-mesh, 9×9×9 k-mesh for the density and further k-points of its own for the field's response): 2.9 min on 4 vCPUs (Intel Xeon 6975P-C).", "Together these used 15 vCPU-hours."]}}